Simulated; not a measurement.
{"formula": "Ti2Pt2AlSb", "space_group": "I-42d", "property": "surface energy and band edges", "of": {"face": "(1 0 1)", "termination": "half a plane of Pt, with TiSb at 0.70 Å beneath it as cut"}, "method": {"name": "r²SCAN on a slab, with HSE06 for the band edges that are marked so", "program": "dft", "known_error": "In our tests on ten faces, ionisation energies were on average 0.4 eV off in HSE06 and 0.8 in r²SCAN, and up to 1.1 and 1.7 too low (MgO), and seven faces' affinities 0.3 and 0.4 eV off on average, and up to 0.9 and 1.2; the surface energy is untested."}, "notes": ["The band edges are the crystal's own, and leave out the face's states in the gap.", "The cut leaves half of one plane on each side, and a face that ends in a whole plane can have very different values.", "The cut breaks 9.6 Ti–Pt (2.55 to 2.72 Å), 9.6 Ti–Sb (3.05 to 3.11 Å), 7.2 Pt–Sb (2.69 Å), 4.8 Ti–Al (3.05 Å) and 2.4 Pt–Al (2.59 Å) bonds per nm², for the two new faces together.", "The slab is bare and stoichiometric. A learned potential (PET-OMat) chose its cut and starting positions, from which r²SCAN relaxed it, with its middle held. A reconstruction may have been missed.", "The remaining notes are on the crystal's structure and ground state.", "In an intermetallic compound, boride, carbide or silicide of a transition metal, the gap in r²SCAN can be too wide as well as too narrow.", "With spin–orbit coupling a gap in r²SCAN is usually too narrow, so it needn't be nearer the real one than the gap without."], "structure": {"cell": {"a": 6.091, "c": 12.174}, "sites": [["Ti", "8c", 0, 0, 0.2446], ["Pt", "8d", 0.2363, 0.25, 0.125], ["Al", "4a", 0, 0, 0], ["Sb", "4b", 0, 0, 0.5]], "relaxed_in": "r²SCAN", "starting_structure": "a calculated one from the Open Quantum Materials Database", "slab": {"atoms": 72, "thickness_A": 16.3, "surface_cell": {"a": 6.09, "b": 13.61, "gamma": 90.0}}}, "values": {"surface_energy_J_per_m2": 1.86, "ionisation_energy_eV": 4.59, "electron_affinity_eV": 3.64, "ionisation_energy_hse06_eV": 4.73, "electron_affinity_hse06_eV": 3.27, "gap_at_face_eV": 0.11, "filled_surface_states_above_valence_top_eV": 0.33, "empty_surface_states_below_conduction_bottom_eV": 0.51, "tensile_surface_stress_averaged_over_directions_N_per_m": 1.9, "outer_atoms_move_out_from_slab_middle_A": {"Pt": -0.28}}, "ground_state": {"method": "r²SCAN", "program": "dft", "energy_above_hull_meV_per_atom": 0, "magnetic_order": "none"}, "notes_on_the_results": {"notes": ["The values leave out spin–orbit coupling, which takes the crystal's gap from 0.95 to 0.84 eV, and can move both band edges.", "Another cut of this face gives 1.86 J/m², as the mean of its two sides.", "Another cut of this face gives 1.85 J/m², as the mean of its two sides."]}, "run_times": {"this_property": ["The learned potential PET-OMat, first guess at the structure, which DFT may not use (12 atoms): 8 s on 4 vCPUs (Intel Xeon).", "The learned potential PET-OMat, screening and relaxations of candidate slabs, 3 runs (at most 128 atoms): from 59 s (1 face) to 4.8 min (12 faces) on 16 vCPUs (AMD EPYC), summing to 7.3 min.", "r²SCAN single point, 28 runs: from 20 s (48 atoms, 6 k-points, cell with vacuum) to 5.2 min (72 atoms, 40 k-points, cell with vacuum) on 16 vCPUs, summing to 49 min.", "r²SCAN single point, 7 runs: from 35 s (24 atoms, 9 k-points, cell with vacuum) to 1.8 min (24 atoms, 105 k-points) on 4 vCPUs (Intel Xeon), summing to 7.2 min.", "r²SCAN relaxation in a fixed cell, 15 runs (cell with vacuum): from 20 s (24 atoms, 12 k-points, 5 steps) to 4.0 min (60 atoms, 25 k-points, 6 steps) on 16 vCPUs, summing to 21 min.", "r²SCAN single point with band energies, 4 runs (cell with vacuum): from 86 s (36 atoms, 20 k-points, bands at 20 k-points) to 4.7 min (72 atoms, 15 k-points, bands at 14 k-points) on 16 vCPUs (Intel Xeon), summing to 14 min.", "r²SCAN single point with band energies (12 atoms, 75 k-points, bands at 1 k-point): 13 s on 4 vCPUs (Intel Xeon).", "HSE06 single point with band energies (12 atoms, 75 k-points, bands at 1 k-point): 39 s on 16 vCPUs (Intel Xeon).", "HSE06 single point with band energies (12 atoms, 75 k-points, bands at 1 k-point): 59 s on 16 vCPUs (AMD EPYC).", "HSE06 single point, 6 runs (cell with vacuum): from 80 s to 3.7 min (both of those: 24 atoms, 16 k-points) on 16 vCPUs, summing to 17 min.", "Together these used 30 vCPU-hours.", "These runs were for 6 cuts of its faces together."]}}